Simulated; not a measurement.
{"formula": "In2HfO5", "space_group": "Pnma", "property": "lattice thermal conductivity", "of": {"temperature_K": 300}, "method": {"name": "the phonons' Boltzmann equation with three-phonon, four-phonon and isotope scattering, and wave-like tunnelling between branches, on forces from r²SCAN", "program": "The DFT code, phono3py 4.13 and FourPhonon 1.3, with our own scripts for the force constants", "known_error": "In our test of r²SCAN near 300 K on 7 crystals with such strongly damped phonons, it was typically a factor of 1.4 from the measured value, and mostly too low."}, "notes": ["The crystal is taken as perfectly ordered, and any mixing of its elements on one kind of site, as in a solid solution, would usually lower the conductivity, and greatly if their masses differ widely.", "The conductivity is a mean over directions, for the perfect lattice as it is at 0 K, whether or not that survives to this temperature.", "The force constants were fitted to the forces in 46 randomly displaced supercells, with Born charges found by perturbation theory with r²SCAN.", "The strongest bonds set the cubic forces' share, which says little of a loosely held atom.", "The carriers' medians are weighted by the heat that each mode carries, and that of the free path needn't be the product of the other two. These medians follow whichever modes still carry the heat, so more scattering can raise them.", "Branches are counted from the lowest at each wavevector.", "The phonons' mesh has 165 wavevectors, and a listed mode's share of the heat is that of all its equivalent wavevectors together. The modes nearest Γ also stand for the longer waves that the mesh misses, so their shares, and those of the lowest frequencies, depend on the mesh.", "Tunnelling between branches is in the conductivity, and is left out of the shares of the heat and of the medians.", "An element's sites are numbered in the order in which the structure lists them.", "Wavevectors q are in the reciprocal axes of the conventional cell.", "The values leave out spin–orbit coupling.", "The remaining notes are on the crystal's structure and ground state.", "The gap of an oxide of Zn, Cd, In or tetravalent Sn in r²SCAN is often half the real one."], "caution": "Some of these results are doubtful; see the notes after them.", "structure": {"cell": {"a": 7.367, "b": 3.629, "c": 15.323}, "sites": [["In", "4c", 0.0967, 0.25, 0.0859], ["In", "4c", 0.1698, 0.25, 0.7408], ["Hf", "4c", 0.1123, 0.25, 0.4231], ["O", "4c", 0.2643, 0.25, 0.3173], ["O", "4c", 0.3576, 0.25, 0.5012], ["O", "4c", 0.3711, 0.25, 0.15], ["O", "4c", 0.408, 0.25, 0.9668], ["O", "4c", 0.4316, 0.25, 0.6787]], "relaxed_in": "r²SCAN", "starting_structure": "a calculated one from the Alexandria database"}, "values": {"conductivity_W_per_m_K": 2.6, "conductivity_by_axis_W_per_m_K": {"a": 2.9, "b": 2.8, "c": 2.1}, "isotopically_pure_conductivity_W_per_m_K": 2.6, "conductivity_in_100_nm_grains_W_per_m_K": 2.1, "conductivity_by_axis_within_one_100_nm_grain_W_per_m_K": {"a": 2.2, "b": 2.4, "c": 1.8}, "frequency_below_which_heat_is_carried_in_100_nm_grains_cm-1": {"50%": 70, "90%": 405}, "percent_of_heat_by_the_lowest_three_branches_in_100_nm_grains": 40, "lattice_thermal_diffusivity_mm2_per_s": 1.0, "isochoric_heat_capacity_MJ_per_m3_K": 2.58, "heat_carriers": {"median_free_path_nm": 16, "median_speed_km_per_s": 2.6, "median_lifetime_ps": 5.9, "percent_of_heat_capacity_that_carries_half_the_heat": 0.52}, "frequency_below_which_heat_is_carried_cm-1": {"50%": 48, "90%": 290}, "percent_of_heat_by_frequency_cm-1": {"0 to 100": 73, "100 to 200": 14, "200 to 300": 3, "300 to 400": 2, "400 to 500": 2, "500 to 600": 2, "over 600": 4}, "percent_of_heat_by_branch": {"1": 15, "2": 29, "3": 8, "4": 3, "5": 8, "6": 2, "7 to 96": 36}, "modes_that_carry_the_most_heat": [{"branch": 2, "at": "q = (1/5, 0, 0)", "equivalent_wavevectors": 2, "frequency_cm-1": 29, "speed_km_per_s": 3.0, "lifetime_ps": 53, "percent_of_heat": 6.5}, {"branch": 2, "at": "q = (0, 1/11, 0)", "equivalent_wavevectors": 2, "frequency_cm-1": 26, "speed_km_per_s": 2.9, "lifetime_ps": 55, "percent_of_heat": 5.5}, {"branch": 2, "at": "q = (1/5, 0, 1/3)", "equivalent_wavevectors": 4, "frequency_cm-1": 34, "speed_km_per_s": 2.6, "lifetime_ps": 31, "percent_of_heat": 4.5}, {"branch": 3, "at": "q = (1/5, 0, 0)", "equivalent_wavevectors": 2, "frequency_cm-1": 47, "speed_km_per_s": 4.5, "lifetime_ps": 14, "percent_of_heat": 3.9}, {"branch": 1, "at": "q = (1/5, 0, 1/3)", "equivalent_wavevectors": 4, "frequency_cm-1": 34, "speed_km_per_s": 2.8, "lifetime_ps": 19, "percent_of_heat": 3.2}, {"branch": 5, "at": "q = (0, 0, 1/3)", "equivalent_wavevectors": 2, "frequency_cm-1": 43, "speed_km_per_s": 3.7, "lifetime_ps": 20, "percent_of_heat": 3.0}, {"branch": 1, "at": "q = (1/5, 0, 0)", "equivalent_wavevectors": 2, "frequency_cm-1": 27, "speed_km_per_s": 2.9, "lifetime_ps": 27, "percent_of_heat": 3.0}, {"branch": 2, "at": "q = (1/5, 1/11, 1/3)", "equivalent_wavevectors": 8, "frequency_cm-1": 41, "speed_km_per_s": 2.5, "lifetime_ps": 12, "percent_of_heat": 2.8}], "heat_capacity_weighted_anharmonic_linewidth_percent_of_frequency": 5.8, "cubic_forces_at_classical_thermal_displacements_percent_of_harmonic": 15, "four_phonon_percent_of_heat_carrying_phonons_scattering": 11, "tunnelling_percent_of_conductivity": 26}, "ground_state": {"method": "r²SCAN", "program": "dft", "energy_above_hull_meV_per_atom": 109, "magnetic_order": "none"}, "notes_on_the_results": {"notes": ["The conductivity would be 10% higher without four-phonon scattering, and unchanged in the relaxation-time approximation.", "Our own correction for the longest sound waves, which phono3py's mesh samples poorly, gives 14% of the conductivity.", "The grains' walls are taken to scatter every phonon. The conductivity in grains includes 0.69 W/(m K) of tunnelling, which was calculated again with the walls' scattering added to the modes' widths. The values by axis within one grain include tunnelling.", "Tunnelling isn't calculated again for the mean values without four-phonon scattering and with one isotope of each element, but is held at 0.69 W/(m K).", "By the fitted force constants, the lowest optical mode at Γ is 47 cm⁻¹, moving the atoms mostly along b, with 58% of its kinetic energy on Hf, 28% on In (28% on In1) and 14% on O; and the lowest mode of the waves that double the cell, at q = (0, 0, 1/2), is 26 cm⁻¹, moving the atoms mostly along b, with 45% of its kinetic energy on In (24% on In1 and 21% on In2), 39% on Hf and 16% on O. Under 40 cm⁻¹ the fit can be off by tens of cm⁻¹, and can hide a weak instability. A mode can be low because its atoms are heavy, so these shares needn't show which atom is held most loosely.", "At 300 K its phonons are strongly damped. Heat then also shifts their frequencies, which is left out, and can change the value by a third or more.", "A separate calculation of its harmonic spectrum, by frozen waves, found no imaginary mode at its own wavevectors."]}, "run_times": {"this_property": ["Drawing of randomly displaced supercells: 2 s on 4 vCPUs (Intel Xeon).", "r²SCAN single point, 50 runs: from 12 s (96 atoms, 4 k-points) to 56 s (160 atoms, 4 k-points) on 16 vCPUs, summing to 19 min.", "r²SCAN DFPT permittivity and Born charges with their ground state (32 atoms, 36 k-points, further k-points of its own for the field's response): 78 s on 16 vCPUs (AMD EPYC).", "phono3py and FourPhonon, phonon Boltzmann transport with three-phonon scattering and randomly sampled four-phonon processes, after a fit of force constants to given forces (32 atoms, 165 three-phonon q-points): 6.7 min on 16 vCPUs (Intel Xeon).", "Together these used 7.2 vCPU-hours."]}}